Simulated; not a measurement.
{"subject": "A step of wet etching: the Si–C bond of Si(OH)₂–CH₂ in the ring Si(OH)₂CH₂(SiH₂CH₂)₂, attacked in water by F⁻, with 3 further water molecules", "context": "The cluster is a free molecule that stands for one site of SiC or SiCO, with no lattice to hold it. The etchant is met in ammonium fluoride and buffered HF. Clusters and etchants are crossed systematically, so this needn't be a workable etch, and one step's rate isn't a film's etch rate.", "cluster_smiles": "O[Si:1]1(O)C[SiH2]C[SiH2][CH2:2]1", "etchant_smiles": "[F-:3]", "numbered_atoms": "1 is the centre, 2 leaves it, and 3 or an atom like it attacks. Protons on N, O, S and halogens are free to move, so the names are of the starting forms.", "total_charge": -1, "method": {"search": "A learned potential (OrbMol-v2), with a correction for the solvent that we fitted to DFT, searched at random for the complexes, intermediates and saddles, with protons passing directly or by way of the other molecules. It kept only paths on which the named etchant breaks the named bond, though a water may bind the centre too, and which leave the cluster's other bonds whole. So an attack by another of the molecules, on another bond or on a capping group may be faster. Most of that search ran on a quicker network that we taught to copy the potential, which then refined the lowest. All structures are closed shells, so no path by way of radicals, or of the solid's own electrons and holes, was searched.", "structures_and_vibrations": "B3LYP-D4 in PySCF, in a C-PCM continuum of water with SMD's radii (but at least 2 Å for metals), then converged the lowest candidates, followed each saddle downhill to both its ends by relaxations in short steps, and gave the vibrations, by differences of its forces. Its basis is def2-SVP on H to F, and def2-TZVP on heavier atoms without the main groups' f functions, with diffuse functions on N, chalcogens and halogens. Every structure, vibration and energy here is from DFT or beyond. ", "energies": "Final energies are single points by PySCF, in the def2-TZVPD basis with density fitting, in SMD's continuum of water at 25 °C, with SMD18's radii for Br and I and at least 2 Å for each metal. Elements past Kr have def2's scalar-relativistic core potentials, and there is no other relativity, no spin–orbit coupling and no counterpoise correction. The second continuum is C-PCM, with 1.2 times the van der Waals radii (1.32 Å for H, and at least 2.4 Å for metals) and no surface tensions. The values in a vacuum are on the same structures. There most ions with two or more negative charges don't bind their last electrons, which only the basis holds in. CCSD(T) is a composite estimate of its basis limit in a vacuum, with ωB97M-V's solvation energy added: Hartree–Fock in quadruple zeta, MP2's correlation extrapolated from triple and quadruple zeta (both by PySCF), and Psi4's DLPNO-CCSD(T) less its local MP2 in triple zeta, with its normal cut-offs, but for a tight one on pairs and looser ones on triples. The bases are jun-cc-pV(n+d)Z for H, B to F and Al to Cl, cc-pwCVnZ for the d block, and aug-cc-pwCVnZ less its highest diffuse shell for the heavier p block, with core potentials from Cu on. The d block's outer cores and the heavier p block's d shells are correlated, and other cores are frozen. On 14 small reactions of ours, the local approximation was 0.014 eV (0.6% of their mean size) from canonical CCSD(T) on average, and at most 0.04 eV (3%), and bound every complex a little too weakly.", "charges_and_bond_orders": "Charges, Wiberg's bond orders (both in intrinsic atomic orbitals) and frontier levels are ωB97M-V's in SMD. Atoms are numbered by their lines in that point's own structure, and angles are in degrees.", "free_energies": "A free energy adds to each method's energy the zero-point and thermal terms of a rigid rotor and harmonic oscillator, with Grimme's free-rotor entropy for soft modes, at 1 mol/L. Each state is the lowest arrangement that was found for it, with no symmetry number or entropy of conformers, so values are for one bond. Changes of conformer and of hydrogen bonds, the moves of protons away from an intermediate's centre or within the reactants' and products' complexes, and a metal's uptake of water are all taken to be fast.", "barriers_and_rates": "The barrier is the largest rise in free energy along the path, from the separate reactants, their complex, or any intermediate that is reached before that rise's top. B3LYP-D4, with estimated thermal terms, judges which minima off the path are so reached. But where such a minimum seemed deep enough to raise the barrier, and its way in lay within about 30 kJ/mol of that top, ωB97M-V at 25 °C settles it for all methods. Every method's barrier is along the path that is lowest by ωB97M-V, which needn't be its own lowest. Rates are Eyring's, with no tunnelling or recrossing. The continuum is that of pure water at 25 °C at every temperature, which is a rough stand-in for a hot or concentrated bath, and its own entropy is counted in the energy. Bringing molecules together costs a gas's entropy here, so a barrier from the separate reactants probably grows too fast with temperature, by roughly 15 kJ/mol in 100 K, and these rates give no reliable activation energy."}, "known_errors": "These calculations missed their check against measurements, in every method. On 31 measured rates of molecules in water, ωB97M-V's barriers are 13 kJ/mol (17%) off on average, which is over a hundredfold in rate. It orders 49 of 53 clearly different pairs of molecules' rates rightly, but its differences are about as far off as the measured ones are large. Against 19 etch rates of Si, Ge and their compounds, each taken as one site's barrier, it's 27 kJ/mol (30%) off, and orders only 16 of 21 clear pairs rightly, so it doesn't predict selectivities. Its 22 activation energies are 30 kJ/mol (51%) too low on average. No molecule tested an oxidation, fluoride's attack on Si, or any bond of Si or Ge but Si–O, and nothing tested HfO₂, ZrO₂, a low-k film or any III–V compound but AlN. In our own tests, three new searches in place of the one, with an earlier and less thorough way of following them up, moved 102 barriers by 4 kJ/mol (6%) on average, 13 of them by over 10, and by at most 26. Converging and vibrating the structures again in a triple-zeta basis on every atom moved 21 smaller cases' barriers by 1.2 kJ/mol (1.4%) on average, and by at most 4. The forces leave out the grid's response. Adding it, on a finer grid, moved 34 structures' free energies by 0.3 kJ/mol on average (0.4% of a typical barrier), and by at most 3.", "separate_reactants": {"about": "The zero of every level is the cluster alone at 1 mol/L, and the etchant together with its waters at 1 mol/L, each in the continuum.", "cluster": {"centre": "Si2", "centre's_charge": 1.73, "centre's_neighbours": [{"atoms": "Si2–C8", "group": "CH₂(Si), which leaves", "length_ang": 1.851, "bond_order": 0.81, "charge": -1.12}, {"atoms": "Si2–O1", "group": "OH", "length_ang": 1.662, "bond_order": 0.76, "charge": -0.91, "hydrogen_bonds_accepted": 0, "angle_from_the_leaving_atom": 107}, {"atoms": "Si2–O3", "group": "OH", "length_ang": 1.665, "bond_order": 0.73, "charge": -0.91, "hydrogen_bonds_accepted": 0, "angle_from_the_leaving_atom": 106}, {"atoms": "Si2–C4", "group": "CH₂(Si)", "length_ang": 1.86, "bond_order": 0.78, "charge": -1.14, "angle_from_the_leaving_atom": 112}], "highest_filled_eV": -10.06, "lowest_empty_eV": 0.828}, "etchant_with_its_waters": {"molecules": "F⁻ + 3 H₂O", "highest_filled_eV": -11.043, "imaginary_modes_counted_as_real_per_cm": ["44i"]}}, "mechanism": "associative: the centre takes a new group, and the bond breaks afterwards", "lowest_path_found": [{"point": "the reactants' complex", "molecules": "Si₃C₃H₁₂O₂ + F⁻ + 3 H₂O", "free_energy_at_25_C_kJ_per_mol": {"ωB97M-V": 24.1, "PBE0-D3(BJ)": 20.9, "r²SCAN-D4": 15.6, "LC-ωPBE-D3(BJ)": 28.9, "ωB97M-V in C-PCM": 17.0}, "energy_without_thermal_terms_by_ωB97M-V_kJ_per_mol": -50.6, "centre": "Si2", "centre's_charge": 1.7, "centre's_neighbours": [{"atoms": "Si2–C8", "group": "CH₂(Si), which leaves", "length_ang": 1.863, "bond_order": 0.78, "charge": -1.13}, {"atoms": "Si2–O1", "group": "OH", "length_ang": 1.664, "bond_order": 0.73, "charge": -0.92, "hydrogen_bonds_accepted": 1, "angle_from_the_leaving_atom": 105}, {"atoms": "Si2–O3", "group": "OH", "length_ang": 1.647, "bond_order": 0.8, "charge": -0.94, "hydrogen_bonds_accepted": 0, "angle_from_the_leaving_atom": 113}, {"atoms": "Si2–C4", "group": "CH₂(Si)", "length_ang": 1.862, "bond_order": 0.78, "charge": -1.12, "angle_from_the_leaving_atom": 110}]}, {"point": "saddle 1", "what": "Between the two ends of its descents, Si2–F9 forms.", "unstable_mode_per_cm": "126i", "that_mode_mostly_changes": ["Si2–F9"], "free_energy_at_25_C_kJ_per_mol": {"ωB97M-V": 66.6, "PBE0-D3(BJ)": 75.1, "r²SCAN-D4": 66.9, "LC-ωPBE-D3(BJ)": 76.5, "ωB97M-V in C-PCM": 64.3}, "energy_without_thermal_terms_by_ωB97M-V_kJ_per_mol": -5.0, "centre": "Si2", "centre's_charge": 1.7, "centre's_neighbours": [{"atoms": "Si2–C8", "group": "CH₂(Si), which leaves", "length_ang": 1.867, "bond_order": 0.79, "charge": -1.11}, {"atoms": "Si2–O1", "group": "OH", "length_ang": 1.719, "bond_order": 0.64, "charge": -0.89, "hydrogen_bonds_accepted": 1, "angle_from_the_leaving_atom": 98}, {"atoms": "Si2–O3", "group": "OH", "length_ang": 1.684, "bond_order": 0.71, "charge": -0.89, "hydrogen_bonds_accepted": 1, "angle_from_the_leaving_atom": 118}, {"atoms": "Si2–C4", "group": "CH₂(Si)", "length_ang": 1.87, "bond_order": 0.79, "charge": -1.1, "angle_from_the_leaving_atom": 118}, {"atoms": "Si2–F9", "group": "F", "length_ang": 2.282, "bond_order": 0.17, "charge": -0.71, "hydrogen_bonds_accepted": 1, "angle_from_the_leaving_atom": 81}], "other_imaginary_modes_counted_as_real_per_cm": ["29i"]}, {"point": "intermediate 1", "what": "an adduct", "molecules": "Si₃C₃H₁₂O₂F⁻ + 3 H₂O", "free_energy_at_25_C_kJ_per_mol": {"ωB97M-V": 58.2, "PBE0-D3(BJ)": 65.3, "r²SCAN-D4": 58.5, "LC-ωPBE-D3(BJ)": 68.2, "ωB97M-V in C-PCM": 55.7}, "energy_without_thermal_terms_by_ωB97M-V_kJ_per_mol": -17.0, "centre": "Si2", "centre's_charge": 1.69, "centre's_neighbours": [{"atoms": "Si2–C8", "group": "CH₂(Si), which leaves", "length_ang": 1.888, "bond_order": 0.76, "charge": -1.1}, {"atoms": "Si2–O1", "group": "OH", "length_ang": 1.709, "bond_order": 0.69, "charge": -0.88, "hydrogen_bonds_accepted": 1, "angle_from_the_leaving_atom": 122}, {"atoms": "Si2–O3", "group": "OH", "length_ang": 1.787, "bond_order": 0.53, "charge": -0.9, "hydrogen_bonds_accepted": 1, "angle_from_the_leaving_atom": 90}, {"atoms": "Si2–C4", "group": "CH₂(Si)", "length_ang": 1.889, "bond_order": 0.76, "charge": -1.1, "angle_from_the_leaving_atom": 119}, {"atoms": "Si2–F9", "group": "F", "length_ang": 1.866, "bond_order": 0.37, "charge": -0.66, "hydrogen_bonds_accepted": 1, "angle_from_the_leaving_atom": 90}]}, {"point": "saddle 2", "what": "Between the two ends of its descents, Si2–C8 breaks and H14 moves from O3 to C8.", "unstable_mode_per_cm": "281i", "that_mode_mostly_changes": ["C8–H14"], "free_energy_at_25_C_kJ_per_mol": {"ωB97M-V": 145.1, "PBE0-D3(BJ)": 147.4, "r²SCAN-D4": 136.9, "LC-ωPBE-D3(BJ)": 166.9, "ωB97M-V in C-PCM": 136.4}, "energy_without_thermal_terms_by_ωB97M-V_kJ_per_mol": 78.2, "centre": "Si2", "centre's_charge": 1.84, "centre's_neighbours": [{"atoms": "Si2–C8", "group": "CH₂(Si), which leaves", "length_ang": 2.815, "bond_order": 0.14, "charge": -1.23}, {"atoms": "Si2–O1", "group": "OH", "length_ang": 1.661, "bond_order": 0.72, "charge": -0.88, "hydrogen_bonds_accepted": 1, "angle_from_the_leaving_atom": 83}, {"atoms": "Si2–O3", "group": "OH", "length_ang": 1.658, "bond_order": 0.72, "charge": -0.91, "hydrogen_bonds_accepted": 1, "angle_from_the_leaving_atom": 72}, {"atoms": "Si2–C4", "group": "CH₂(Si)", "length_ang": 1.85, "bond_order": 0.79, "charge": -1.13, "angle_from_the_leaving_atom": 87}, {"atoms": "Si2–F9", "group": "F", "length_ang": 1.654, "bond_order": 0.57, "charge": -0.59, "hydrogen_bonds_accepted": 1, "angle_from_the_leaving_atom": 169}], "other_changing_bonds": [{"atoms": "C8–H14", "length_ang": 1.871, "bond_order": 0.13}]}, {"point": "the products' complex", "molecules": "Si₃C₃H₁₂O₂F⁻ + 3 H₂O", "free_energy_at_25_C_kJ_per_mol": {"ωB97M-V": -50.8, "PBE0-D3(BJ)": -46.2, "r²SCAN-D4": -61.4, "LC-ωPBE-D3(BJ)": -38.2, "ωB97M-V in C-PCM": -51.9}, "energy_without_thermal_terms_by_ωB97M-V_kJ_per_mol": -120.6, "centre": "Si2", "centre's_charge": 1.84, "centre's_neighbours": [{"atoms": "Si2–C8", "group": "CH₃(Si), which leaves", "length_ang": 5.89, "bond_order": 0, "charge": -0.89}, {"atoms": "Si2–O1", "group": "O", "length_ang": 1.586, "bond_order": 0.98, "charge": -1.09, "hydrogen_bonds_accepted": 2}, {"atoms": "Si2–O3", "group": "OH", "length_ang": 1.656, "bond_order": 0.72, "charge": -0.95, "hydrogen_bonds_accepted": 0}, {"atoms": "Si2–C4", "group": "CH₂(Si)", "length_ang": 1.862, "bond_order": 0.73, "charge": -1.15}, {"atoms": "Si2–F9", "group": "F", "length_ang": 1.646, "bond_order": 0.58, "charge": -0.61, "hydrogen_bonds_accepted": 0}]}], "barrier": {"at_25_C_kJ_per_mol": {"ωB97M-V": 145.1, "PBE0-D3(BJ)": 147.4, "r²SCAN-D4": 136.9, "LC-ωPBE-D3(BJ)": 166.9, "ωB97M-V in C-PCM": 136.4}, "range_over_the_methods_kJ_per_mol": 30.5, "that_range_as_percent_of_ωB97M-V's_barrier": 21, "by_ωB97M-V_it_runs": "from the separate reactants to saddle 2", "its_parts_by_ωB97M-V_kJ_per_mol": {"energy_in_a_vacuum": -41.9, "the_continuum": 120.1, "zero_point_energy": 7.5, "thermal_enthalpy": -3.4, "minus_T_times_entropy": 62.9}, "the_same_rise_by_the_structures'_B3LYP-D4_kJ_per_mol": 165.8}, "rates": [{"celsius": 25, "barrier_by_ωB97M-V_kJ_per_mol": 145.1, "log10_of_the_rate_per_second_with_1_mol_per_L_of_etchant": {"ωB97M-V": -12.6, "PBE0-D3(BJ)": -13.0, "r²SCAN-D4": -11.2, "LC-ωPBE-D3(BJ)": -16.5, "ωB97M-V in C-PCM": -11.1}, "log10_of_the_dilute_rate_constant_from_the_separate_reactants_by_ωB97M-V_L_per_mol_s": -12.6}, {"celsius": 80, "barrier_by_ωB97M-V_kJ_per_mol": 156.5, "log10_of_the_rate_per_second_with_1_mol_per_L_of_etchant": {"ωB97M-V": -10.3, "PBE0-D3(BJ)": -10.6, "r²SCAN-D4": -9.1, "LC-ωPBE-D3(BJ)": -13.5, "ωB97M-V in C-PCM": -9.0}}], "net_reaction": {"about": "That bond's reaction with the neutral reagent, between separate molecules in the continuum with no explicit water, each at 1 mol/L but for water, which is pure. Against eight measured equilibria, ωB97M-V's net reactions are 28 kJ/mol (109%) too favourable for the four in which HF replaces a borate's OH, and 6 (47%) off on average for the rest. Against the NBS tables (Wagman et al., J. Phys. Chem. Ref. Data 11, Suppl. 2, 1982), ωB97M-V in SMD hydrates a lone HF 14 kJ/mol (43%) too weakly, and a water 4 kJ/mol (16%) too strongly, which by itself makes the side with HF too high.", "smiles": "F + O[Si]1(O)C[SiH2]C[SiH2]C1 >> C[SiH2]C[SiH2]C[Si](O)(O)F", "free_energy_at_25_C_kJ_per_mol": {"ωB97M-V": -109.2, "PBE0-D3(BJ)": -102.5, "r²SCAN-D4": -115.4, "LC-ωPBE-D3(BJ)": -101.5, "CCSD(T)": -107.8, "ωB97M-V in C-PCM": -107.3}, "energy_without_thermal_terms_by_ωB97M-V_kJ_per_mol": -145.7}, "other_saddles_or_held_points": {"about": "These are the structures' own B3LYP-D4 energies, with no thermal terms, above the reactants' complex. None is on the paths above.", "list": [{"between": ["the reactants' complex", "an adduct"], "is_a_saddle": true, "energy_kJ_per_mol": 110.4, "changing_bonds_ang": ["Si–O 1.90", "F–H 1.14", "O–H 1.34", "O–H 1.21", "O–H 1.11"]}]}, "starts_in_the_search": 8015, "series": ["Si(OH)₂ in a ring of CH₂ and SiH₂, in which what changes is the ring's size", "Si(OH)₂–CH₂ in the ring Si(OH)₂CH₂(SiH₂CH₂)₂ with each etchant"], "structures_ang": {"the separate cluster": ["O 2.852 -0.506 0.978", "Si 1.213 -0.507 0.707", "O 0.472 -1.653 1.661", "C 0.466 1.160 1.052", "Si -1.339 1.298 0.549", "C -1.546 0.743 -1.230", "Si -0.847 -0.956 -1.606", "C 0.942 -1.050 -1.042", "H 3.183 -0.092 1.790", "H 0.344 -1.451 2.600", "H 1.036 1.920 0.487", "H 0.571 1.407 2.124", "H -1.820 2.698 0.717", "H -2.170 0.443 1.441", "H -1.017 1.473 -1.871", "H -2.613 0.778 -1.512", "H -1.649 -1.994 -0.903", "H -0.940 -1.247 -3.064", "H 1.325 -2.076 -1.182", "H 1.537 -0.388 -1.696"], "the reactants' complex": ["O 0.697 0.414 0.607", "Si -0.336 -0.200 -0.544", "O 0.450 -0.337 -1.984", "C -1.794 0.932 -0.794", "Si -2.861 1.157 0.731", "C -3.367 -0.516 1.413", "Si -1.939 -1.698 1.702", "C -0.906 -1.835 0.143", "F 2.875 -1.144 -1.931", "O 3.805 1.253 -1.949", "O 2.922 -1.388 0.705", "O 2.149 2.535 -0.218", "H 1.207 1.230 0.358", "H 1.391 -0.694 -1.980", "H -2.429 0.504 -1.591", "H -1.445 1.916 -1.152", "H -2.103 1.910 1.770", "H -4.069 1.970 0.411", "H -3.943 -0.384 2.345", "H -4.045 -0.985 0.676", "H -1.100 -1.202 2.828", "H -2.453 -3.036 2.111", "H -1.527 -2.328 -0.627", "H -0.035 -2.488 0.326", "H 4.729 1.219 -1.659", "H 3.492 0.300 -1.954", "H 2.980 -1.363 -0.284", "H 2.171 -0.786 0.882", "H 2.806 2.102 -0.825", "H 2.679 2.941 0.484"], "saddle 1": ["O 1.012 1.683 1.231", "Si 0.302 0.769 -0.039", "O -0.190 2.066 -0.995", "C 1.757 -0.218 -0.675", "Si 1.804 -1.948 0.039", "C 0.169 -2.812 -0.242", "Si -1.307 -1.919 0.514", "C -0.997 -0.123 0.962", "F -0.832 -0.239 -1.744", "O -0.674 3.051 2.867", "O -1.795 3.898 0.403", "O 0.123 -1.473 -3.777", "H 1.760 2.245 0.978", "H -0.650 1.692 -1.767", "H 2.696 0.301 -0.417", "H 1.708 -0.310 -1.771", "H 2.079 -1.871 1.504", "H 2.923 -2.735 -0.556", "H 0.217 -3.840 0.155", "H 0.021 -2.884 -1.332", "H -1.639 -2.641 1.783", "H -2.513 -2.072 -0.342", "H -0.728 -0.056 2.030", "H -1.950 0.421 0.845", "H -0.035 2.520 2.325", "H -1.225 2.391 3.314", "H -1.258 3.290 -0.152", "H -1.510 3.676 1.315", "H 0.962 -1.863 -3.492", "H -0.227 -0.999 -2.965"], "intermediate 1": ["O -0.233 2.176 -1.445", "Si 0.106 0.954 -0.299", "O -1.635 0.574 -0.167", "C 0.310 1.437 1.516", "Si 0.736 -0.039 2.581", "C -0.366 -1.492 2.155", "Si -0.172 -2.116 0.387", "C 0.464 -0.825 -0.818", "F 1.896 1.394 -0.586", "O -1.664 1.321 -3.679", "O 4.073 0.079 0.182", "O -2.992 -0.618 -2.118", "H 0.576 2.625 -1.733", "H -2.175 1.308 0.159", "H 1.087 2.206 1.650", "H -0.641 1.843 1.902", "H 0.617 0.291 4.032", "H 2.161 -0.432 2.368", "H -0.186 -2.326 2.856", "H -1.410 -1.165 2.300", "H -1.472 -2.674 -0.082", "H 0.781 -3.266 0.417", "H 1.539 -0.984 -0.982", "H -0.038 -1.007 -1.785", "H -2.176 0.585 -3.279", "H -1.143 1.665 -2.918", "H 3.835 -0.331 1.027", "H 3.251 0.551 -0.093", "H -2.654 -1.523 -2.192", "H -2.480 -0.213 -1.358"], "saddle 2": ["O 1.334 -1.133 1.136", "Si -0.155 -0.542 0.700", "O -0.216 1.088 0.398", "C -1.240 -1.695 -0.257", "Si -2.326 -0.981 -1.617", "C -1.397 -0.780 -3.221", "Si 0.107 0.361 -3.158", "C 1.164 -0.036 -1.735", "F -0.843 -0.551 2.205", "O 2.535 -0.347 3.584", "O 0.658 2.979 2.167", "O 0.248 1.194 4.243", "H 1.967 -1.131 0.400", "H 0.278 1.047 -0.492", "H -1.886 -2.222 0.468", "H -0.602 -2.462 -0.728", "H -2.907 0.321 -1.182", "H -3.486 -1.902 -1.810", "H -2.094 -0.438 -4.007", "H -1.046 -1.785 -3.523", "H 0.692 0.320 -4.554", "H -0.404 1.772 -3.067", "H 2.090 0.568 -1.680", "H 1.449 -1.104 -1.752", "H 0.378 2.320 1.483", "H 2.183 -0.660 2.725", "H 1.606 3.111 2.013", "H 1.808 0.217 3.927", "H -0.306 0.562 3.752", "H 0.412 1.908 3.582"], "the products' complex": ["O 1.247 2.081 -0.980", "Si 1.871 0.825 -1.719", "O 2.972 -0.024 -0.818", "C 0.625 -0.340 -2.466", "Si -0.411 -1.348 -1.275", "C -1.472 -0.287 -0.156", "Si -2.395 -1.166 1.214", "C -1.235 -1.829 2.524", "F 2.815 1.312 -2.975", "O 2.105 -0.402 1.755", "O 0.919 2.035 1.605", "O -1.079 3.044 -1.762", "H -0.666 -1.004 2.983", "H 2.701 -0.226 0.112", "H 1.157 -1.050 -3.125", "H -0.062 0.241 -3.107", "H 0.484 -2.213 -0.455", "H -1.299 -2.271 -2.039", "H -0.834 0.486 0.305", "H -2.204 0.241 -0.794", "H -3.197 -2.286 0.641", "H -3.369 -0.230 1.847", "H -0.515 -2.540 2.086", "H -1.791 -2.349 3.322", "H 1.635 0.471 1.810", "H 1.402 -1.068 1.796", "H 1.470 2.734 1.986", "H 1.056 2.098 0.602", "H -1.736 2.408 -1.446", "H -0.196 2.657 -1.472"]}, "run_times": ["search by a learned potential (OrbMol-v2) plus a model of solvation (30 atoms): 700 s on 32 vCPUs (Intel Xeon).", "convergence of saddles, with the descents to their ends, by B3LYP-D4 in C-PCM water, in PySCF, 5 runs (30 atoms): 85 to 2,142 s each on 8 vCPUs (AMD EPYC, Intel Xeon).", "relaxation of the lowest candidates by B3LYP-D4 in C-PCM water, in PySCF, 5 runs (20 to 30 atoms): 223 to 511 s each on 8 vCPUs (AMD EPYC, Intel Xeon).", "vibrations by B3LYP-D4 in C-PCM water, in PySCF, 5 runs (30 atoms): 583 to 782 s each on 32 vCPUs (AMD EPYC, Intel Xeon).", "def2-TZVPD single points in PySCF, in four functionals in SMD water, and in ωB97M-V also in C-PCM and a vacuum, 7 runs (30 atoms): 513 to 730 s each on 8 vCPUs (AMD EPYC, Intel Xeon).", "search by a learned potential (OrbMol-v2) plus a model of solvation, 3 runs (10 to 22 atoms): 170 to 287 s each on 16 vCPUs (AMD EPYC, Intel Xeon).", "vibrations by B3LYP-D4 in C-PCM water, in PySCF, 2 runs (20 to 22 atoms): 325 to 376 s each on 16 vCPUs (AMD EPYC).", "relaxation of the lowest candidates by B3LYP-D4 in C-PCM water, in PySCF, 2 runs (2 to 10 atoms): 12 to 149 s each on 4 vCPUs (AMD EPYC, Intel Xeon).", "vibrations by B3LYP-D4 in C-PCM water, in PySCF, 2 runs (2 to 10 atoms): 7 to 75 s each on 4 vCPUs (AMD EPYC, Intel Xeon).", "search by a learned potential (OrbMol-v2) plus a model of solvation (2 atoms): 11 s on 4 vCPUs (AMD EPYC).", "def2-TZVPD single points in PySCF, in four functionals in SMD water, and in ωB97M-V also in C-PCM and a vacuum, 4 runs (2 to 22 atoms): 11 to 498 s each on 4 vCPUs (AMD EPYC, Intel Xeon)."]}